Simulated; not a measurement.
{"formula": "Fe2Si", "space_group": "P-62m", "property": "Bader charges", "method": {"name": "r²SCAN, with Bader's analysis of the density", "program": "our DFT code", "known_error": "In our tests on over 100 crystals, our DFT code's and VASP's mean charges of an element differed by 0.01 e in the median, and by about 0.3 e at most, in perchlorates, where our DFT code's match a calculation with all the electrons."}, "notes": ["Sites are numbered by element in the order of the structure's list, and are given only where an element's atoms differ by 0.05 e or more.", "A Bader charge is not an oxidation state: in a salt it's usually smaller, and in an alloy it also counts how the atoms share the space.", "Our own script averages the atoms' charges, and gives any maximum of the density on a bond between two like atoms of a non-metal or metalloid to those atoms.", "Electrons between the atoms, as in an electride, count as an atom's unless the density has a maximum there.", "The remaining notes are on the crystal's structure and ground state.", "r²SCAN puts the magnetic metals Cr, Fe and Co too low in energy beside many of their compounds, so one that has been made can seem unstable, most of all where that element is among its competing phases.", "r²SCAN can give a metal moments that are too large, or that the real one lacks, and can choose the wrong order."], "structure": {"cell": {"a": 6.334, "c": 2.987}, "sites": [["Fe", "3f", 0.3918, 0, 0], ["Fe", "3g", 0.732, 0, 0.5], ["Si", "1a", 0, 0, 0], ["Si", "2d", "1/3", "2/3", 0.5]], "relaxed_in": "r²SCAN", "starting_structure": "a calculated one from the Open Quantum Materials Database"}, "values": {"mean_charges_e": {"Fe": 0.1, "Si": -0.2}, "charges_of_unlike_sites_e": {"Fe1": 0.29, "Fe2": -0.09, "Si1": -0.05, "Si2": -0.27}, "mean_basin_volumes_Å3": {"Fe": 11.0, "Si": 12.5}}, "ground_state": {"method": "r²SCAN", "program": "our DFT code", "energy_above_hull_meV_per_atom": 14, "magnetic_order": "ferromagnetic"}, "run_times": {"this_property": ["Our DFT code, r²SCAN single point with Bader charges (9 atoms, 1,088 k-points, spin-polarised): 2.2 min on 4 vCPUs (AMD EPYC)."]}}